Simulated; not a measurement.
{"material": "amorphous Si₆₂Al₁₇Mg₁₂Ba₉ oxynitride with 52% N", "family": "silicate glasses and oxynitrides", "design": {"base": "Si", "second": "Mg", "second_percent": 12, "third": "Al", "third_percent": 17, "fourth": "Ba", "fourth_percent": 9, "nitrogen": 52}, "nominal_atomic_percent": {"Al": 7.22, "Ba": 3.82, "Mg": 5.1, "N": 29.9, "O": 27.6, "Si": 26.35}, "method": "One cell of this glass, which learned potentials quenched from the melt and DFT then relaxed. One cell's values scatter about the glass's. Springs kept the hot anions from pairing. So fast a quench leaves more disorder than a real glass has, and the composition may really crystallise or unmix. VASP then calculated the cells in r²SCAN+rVV10 at one k-point, without spin. A cell counts as relaxed if no force is over 0.15 eV/Å. A learned potential proposes how the ions follow a strain or a field, and directions in which it slides are pinned. That can leave one cell's modulus a fifth too high. The moduli are Voigt's averages, an upper bound. Neighbours are counted within 1.32 times the cation's usual distance to its three nearest anions, and their means are over the cations. The mean bond length averages each kind of bond's median. The formation energy is from the elements' crystals and molecules, whose runs had their own cutoff and k-meshes, with no correction. The electrons' responses are plain r²SCAN's. The spectrum is of independent electrons on a finer mesh, with the empty bands raised by HSE06's shift. Tauc's line is fitted where α is 30,000 to 200,000 per cm, and no gap is given where it ends well below the cells' lowest transitions. The index is at 633 nm, from ε∞ in a finite field, with that spectrum's dispersion.", "check_against_measurements": {"summary": "Against measurements on dense films and bulk glasses of oxides and oxynitrides, this method's mean error, and its root-mean-square error in a change, were: density 1% low and 5% (45 cases); Young's modulus 18% low and 21% (29 cases); index 1% high and 3% (34 cases); dielectric constant κ 3% low and 37% (76 cases); Tauc gap 13% low and 23% (31 cases, and 1 with no value). Over amorphous materials of all sorts, they were 1% high and 2% for 50 bond lengths, and 1% high and 13% for 53 coordination numbers. No formation energy or thermal conductivity was compared.", "properties": {"density": {"bar": "met", "least_change_taken_as_resolved": "12%"}, "Young's modulus": {"bar": "missed, with an error in a change of 21% (23% among films), against a bar of 11% and 64% for predicting no change", "least_change_taken_as_resolved": "26%"}, "refractive index": {"bar": "missed, with an error in a change of 4.1% among films, against a bar of 3.5% and 19% for predicting no change", "least_change_taken_as_resolved": "7%"}, "dielectric constant κ": {"bar": "missed, with an error in a change of 37% (45% among films), against a bar of 15% and 90% for predicting no change", "least_change_taken_as_resolved": "45%"}, "Tauc gap": {"bar": "missed, with an error in a change of 23%, against a bar of 9% and 39% for predicting no change", "least_change_taken_as_resolved": "26%"}, "mean bond length": {"bar": "missed, with an error in a change of 2.7% among films, against a bar of 2% and 22% for predicting no change", "least_change_taken_as_resolved": "4%"}, "mean coordination number": {"bar": "missed, with an error in a change of 13% (15% among films), against a bar of 10% and 69% for predicting no change", "least_change_taken_as_resolved": "17%"}}}, "atoms_in_the_cell": {"Al": 7, "Ba": 4, "Mg": 6, "N": 31, "O": 28, "Si": 27}, "density_g_per_cm3": 3.217, "youngs_modulus_gpa": 135.4, "mean_coordination": 4.455, "mean_bond_length_angstrom": 1.963, "formation_energy_ev_per_atom": -2.016, "bulk_modulus_gpa": 84.683, "shear_modulus_gpa": 54.884, "failures": [], "structure_from_the_learned_potential": {"cubic_cell_side_angstrom": 10.946, "positions_angstrom": {"Al": [[0.322, 5.439, 1.58], [0.638, 0.193, 10.553], [3.163, 0.783, 1.214], [6.013, 1.279, 1.564], [4.162, 8.439, 9.568], [1.541, 4.15, 8.444], [8.399, 3.833, 1.64]], "Ba": [[10.845, 2.151, 3.523], [9.501, 6.338, 7.928], [4.103, 9.15, 3.684], [2.374, 0.747, 5.862]], "Mg": [[7.707, 9.188, 6.643], [7.037, 9.519, 0.531], [5.478, 5.976, 6.883], [8.891, 9.903, 9.305], [6.056, 2.774, 4.51], [6.34, 4.926, 10.28]], "N": [[2.598, 3.289, 4.311], [6.224, 10.545, 2.217], [2.517, 2.547, 1.565], [4.446, 4.001, 0.082], [10.625, 10.278, 4.625], [6.639, 4.742, 4.78], [4.795, 1.137, 0.111], [7.988, 9.189, 4.101], [1.99, 5.293, 0.79], [0.399, 6.138, 3.301], [5.034, 7.801, 7.964], [4.09, 5.577, 5.341], [0.73, 9.496, 0.343], [5.966, 10.086, 6.448], [6.681, 2.946, 9.66], [8.068, 0.241, 10.604], [10.387, 8.508, 2.486], [1.329, 3.218, 10.101], [0.819, 9.872, 6.984], [9.432, 2.638, 9.636], [10.129, 4.109, 1.039], [7.83, 2.163, 1.115], [2.773, 7.773, 10.487], [4.099, 10.1, 8.768], [8.899, 0.086, 2.642], [5.165, 2.712, 2.594], [10.61, 1.344, 0.755], [4.843, 1.857, 6.003], [2.84, 3.732, 7.103], [7.21, 1.511, 7.35], [4.139, 2.064, 8.796]], "O": [[6.814, 4.656, 1.216], [10.643, 0.006, 9.135], [3.471, 9.398, 6.126], [7.768, 8.48, 8.564], [6.932, 0.88, 4.603], [1.299, 5.328, 5.701], [1.483, 5.856, 9.026], [8.392, 3.803, 7.554], [6.839, 6.108, 8.94], [9.097, 10.204, 7.344], [8.97, 8.701, 0.111], [2.113, 7.932, 2.099], [10.393, 1.593, 7.108], [5.879, 7.257, 3.997], [3.295, 0.823, 3.111], [0.141, 6.917, 0.331], [2.374, 0.601, 10.407], [5.83, 8.252, 10.403], [5.622, 3.964, 7.538], [1.541, 8.44, 4.465], [7.521, 7.305, 6.026], [10.864, 4.04, 7.8], [3.351, 9.947, 1.158], [9.615, 5.119, 5.315], [8.321, 6.49, 3.588], [10.632, 7.485, 5.71], [8.645, 3.77, 3.368], [4.744, 5.364, 2.654]], "Si": [[3.822, 0.557, 9.581], [10.411, 8.458, 0.768], [7.446, 7.593, 4.432], [6.197, 0.777, 6.261], [5.294, 5.673, 4.195], [8.255, 5.019, 4.336], [7.961, 1.941, 10.275], [6.454, 7.683, 8.957], [1.735, 6.435, 10.506], [8.984, 0.791, 1.1], [7.339, 10.679, 3.444], [5.022, 2.596, 10.148], [0.87, 7.77, 3.125], [9.623, 9.682, 3.468], [3.363, 2.499, 3.072], [6.979, 3.02, 7.887], [9.766, 2.881, 7.955], [0.427, 9.079, 5.573], [10.53, 10.871, 7.499], [0.04, 6.004, 4.958], [2.75, 4.514, 5.5], [5.27, 4.183, 1.691], [4.632, 9.395, 7.21], [2.246, 8.86, 0.744], [4.304, 2.878, 7.265], [10.7, 2.911, 10.841], [2.486, 3.738, 0.379]]}}, "structure_relaxed_by_dft": {"cubic_cell_side_angstrom": 10.922, "positions_angstrom": {"Al": [[0.318, 5.421, 1.573], [0.638, 0.19, 10.541], [3.158, 0.774, 1.215], [6.008, 1.282, 1.568], [4.149, 8.416, 9.543], [1.532, 4.145, 8.405], [8.379, 3.832, 1.638]], "Ba": [[10.872, 2.141, 3.507], [9.49, 6.324, 7.922], [4.096, 9.154, 3.699], [2.322, 0.776, 5.847]], "Mg": [[7.699, 9.139, 6.631], [7.01, 9.49, 0.541], [5.513, 5.972, 6.856], [8.862, 9.872, 9.293], [6.024, 2.774, 4.503], [6.303, 4.941, 10.26]], "N": [[2.589, 3.304, 4.297], [6.208, 10.525, 2.226], [2.501, 2.539, 1.562], [4.425, 4.0, 0.083], [10.649, 10.266, 4.626], [6.61, 4.741, 4.759], [4.791, 1.143, 0.111], [7.993, 9.169, 4.112], [1.984, 5.278, 0.783], [0.408, 6.102, 3.297], [5.021, 7.79, 7.935], [4.076, 5.588, 5.337], [0.737, 9.477, 0.365], [5.965, 10.054, 6.414], [6.659, 2.956, 9.634], [8.028, 0.24, 10.58], [10.382, 8.479, 2.506], [1.326, 3.202, 10.061], [0.83, 9.831, 6.998], [9.402, 2.633, 9.598], [10.096, 4.106, 1.012], [7.81, 2.161, 1.11], [2.761, 7.753, 10.461], [4.113, 10.079, 8.754], [8.893, 0.079, 2.637], [5.149, 2.716, 2.587], [10.584, 1.343, 0.75], [4.836, 1.847, 5.98], [2.829, 3.722, 7.077], [7.195, 1.508, 7.349], [4.13, 2.059, 8.771]], "O": [[6.798, 4.649, 1.213], [10.607, 0.001, 9.131], [3.451, 9.423, 6.121], [7.757, 8.446, 8.551], [6.94, 0.892, 4.601], [1.292, 5.333, 5.71], [1.464, 5.84, 8.997], [8.368, 3.805, 7.515], [6.815, 6.076, 8.884], [9.067, 10.178, 7.328], [8.952, 8.691, 0.134], [2.13, 7.911, 2.108], [10.383, 1.576, 7.084], [5.868, 7.256, 3.973], [3.275, 0.825, 3.114], [0.137, 6.905, 0.331], [2.371, 0.593, 10.383], [5.816, 8.206, 10.388], [5.595, 3.957, 7.509], [1.554, 8.392, 4.482], [7.484, 7.261, 6.019], [10.842, 4.019, 7.749], [3.37, 9.923, 1.147], [9.589, 5.096, 5.311], [8.308, 6.47, 3.575], [10.581, 7.472, 5.694], [8.632, 3.748, 3.364], [4.715, 5.375, 2.634]], "Si": [[3.826, 0.554, 9.568], [10.395, 8.439, 0.789], [7.434, 7.575, 4.421], [6.195, 0.772, 6.242], [5.268, 5.679, 4.179], [8.231, 4.997, 4.33], [7.93, 1.936, 10.24], [6.432, 7.658, 8.927], [1.723, 6.42, 10.477], [8.963, 0.786, 1.096], [7.334, 10.654, 3.447], [5.004, 2.603, 10.121], [0.89, 7.733, 3.136], [9.629, 9.667, 3.479], [3.354, 2.505, 3.062], [6.957, 3.026, 7.863], [9.737, 2.87, 7.921], [0.443, 9.046, 5.582], [10.505, 10.834, 7.492], [0.031, 5.987, 4.95], [2.744, 4.527, 5.49], [5.25, 4.188, 1.689], [4.628, 9.388, 7.191], [2.254, 8.835, 0.749], [4.287, 2.864, 7.237], [10.672, 2.905, 10.803], [2.472, 3.726, 0.371]]}}, "run_times": ["melt and quench on the learned potential PET-MAD-S 1.6 (with VASP's single points, to correct its pressure), 6 runs (97 to 103 atoms): 8,128 to 13,578 s each on 4 vCPUs (AMD EPYC).", "r²SCAN+rVV10 relaxation in VASP, 6 runs (97 to 103 atoms): 222 to 1,199 s each on 16 vCPUs (AMD EPYC, Intel Xeon).", "r²SCAN response to a field in VASP, 4 runs (97 to 101 atoms): 753 to 1,401 s each on 16 vCPUs (AMD EPYC, Intel Xeon).", "r²SCAN+rVV10 force constants in VASP, 4 runs (97 to 101 atoms): 510 to 928 s each on 16 vCPUs (AMD EPYC, Intel Xeon).", "r²SCAN+rVV10 elastic constants in VASP, 6 runs (97 to 103 atoms): 783 to 1,264 s each on 16 vCPUs (AMD EPYC, Intel Xeon).", "HSE06 levels in VASP, 4 runs (97 to 101 atoms): 131 to 196 s each on 16 vCPUs (AMD EPYC, Intel Xeon).", "r²SCAN optical spectrum in VASP, 4 runs (97 to 101 atoms): 496 to 781 s each on 16 vCPUs (AMD EPYC)."]}